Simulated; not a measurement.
{"formula": "Ba4Mn3ZrO12", "space_group": "R-3m", "property": "refractive index and optical absorption", "method": {"name": "r²SCAN+U by independent particles, moved to HSE06's gap, without excitons, local fields, phonons or spin–orbit coupling", "program": "dft", "known_error": "We have no test on magnets, and in our tests on 54 other crystals with direct gaps over 1.2 eV, it missed the refractive index measured below the gap by 3% on average."}, "notes": ["In a magnet one shift for all transitions is crude, and those within an ion's own shell, which colour many such crystals, are missing.", "The onsets share the error of HSE06's gap. In our tests on 44 magnetic insulators of 3d metals, HSE06 missed the measured gap, mostly an edge of absorption, by 0.7 eV on average, and was usually too wide.", "The remaining notes are on the crystal's structure and ground state.", "In our tests on oxides, the gap in r²SCAN with a U missed measured ones by 0.5 eV on average, and was about as often too wide as too narrow.", "r²SCAN+U can choose the wrong magnetic order, or give one to a crystal that really has none."], "structure": {"cell": {"a": 5.742, "c": 28.176}, "sites": [["Ba", "6c", 0, 0, 0.2147], ["Ba", "6c", 0, 0, 0.3705], ["Mn", "3a", 0, 0, 0], ["Mn", "6c", 0, 0, 0.0887], ["Zr", "3b", 0, 0, 0.5], ["O", "18h", 0.1466, 0.8534, 0.9569], ["O", "18h", 0.1606, 0.8394, 0.1245]], "relaxed_in": "r²SCAN+U (U = 1.7 eV on Mn)", "starting_structure": "a calculated one from the Open Quantum Materials Database"}, "values": {"refractive_index_at_long_wavelengths": 2.2, "electronic_permittivity": 4.83, "refractive_index_at_589_nm": 2.28, "refractive_index_at_589_nm_by_polarisation": {"across c": 2.24, "along c": 2.35}, "birefringence_at_long_wavelengths": 0.094, "birefringence_at_589_nm": 0.114, "abbe_number": 20, "onset_of_direct_absorption_at_1_per_μm_eV": 4.02, "onset_above_band_gap_eV": 0.12, "onset_of_direct_absorption_at_10_per_μm_eV": 4.22, "direct_absorption_at_589_nm_per_μm": 0, "efficiency_of_an_ideal_solar_cell_0.5_μm_thick_by_direct_absorption_percent": 0.0}, "ground_state": {"method": "r²SCAN+U", "program": "dft", "energy_above_hull_meV_per_atom": 0, "magnetic_order": "antiferromagnetic"}, "notes_on_the_results": {"notes": ["Every transition is moved up by 1.14 eV, which makes the least direct gap 3.90 eV, as in HSE06. That is also its band gap.", "The transition across r²SCAN+U's least direct gap is forbidden or nearly so: its Kane energy 2|p|²/m is under 0.01 eV. The first transition at that point whose mean Kane energy is 1 eV or more lies 0.32 eV higher.", "The polarisations' onsets lie close together: their spread, from where one reaches 1 per μm to where all do, is 0.02 eV.", "Up to 11 eV, the mean ε₂, smoothed, has peaks of 6.2 at 5.3 eV, 5.8 at 6.6 eV, 5.4 at 7.5 eV and 3.8 at 10.3 eV."]}, "run_times": {"this_property": ["HSE06 single point with band energies (40 atoms, 16 k-points, bands at 3 k-points, spin-polarised): 97 s on 32 vCPUs (AMD EPYC).", "r²SCAN+U single point with independent-particle optics, 2 runs (40 atoms, 100 k-points, spin-polarised): 80 s (1 k-point for the optics, 142 empty bands) and 27 min (196 empty bands) on 16 vCPUs (AMD EPYC).", "Together these used 8.4 vCPU-hours."]}}